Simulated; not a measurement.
{"material": "amorphous Ti₅₆Ta₂₅Bi₁₉ oxide", "family": "optical oxide films and glasses", "design": {"base": "Ti", "second": "Ta", "second_percent": 25, "third": "Bi", "third_percent": 19, "fourth": null, "fourth_percent": 0}, "nominal_atomic_percent": {"Bi": 6.27, "O": 67.0, "Ta": 8.25, "Ti": 18.48}, "method": "One cell of this glass, which learned potentials quenched from the melt and DFT then relaxed. One cell's values scatter about the glass's. Springs kept the hot anions from pairing. So fast a quench leaves more disorder than a real glass has, and the composition may really crystallise or unmix. VASP then calculated the cells in r²SCAN+rVV10 at one k-point, without spin. A learned potential proposes how the ions follow a strain or a field, and directions in which it slides are pinned. That can leave one cell's modulus a fifth too high. The moduli are Voigt's averages, an upper bound. Neighbours are counted within 1.32 times the cation's usual distance to its three nearest anions, and their means are over the cations. The mean bond length averages each kind of bond's median. The formation energy is from the elements' crystals and molecules, with no correction. The electrons' responses are plain r²SCAN's. The spectrum is of independent electrons on a finer mesh, with the empty bands raised by HSE06's shift. Tauc's line is fitted where α is 30,000 to 200,000 per cm, and no gap is given where it ends well below the cells' lowest transitions. The index is at 633 nm, from ε∞ in a finite field, with that spectrum's dispersion.", "check_against_measurements": {"summary": "Against measurements on dense films and bulk glasses of oxides and oxynitrides, this method's mean error, and its root-mean-square error in a change, were: density 1% low and 5% (45 cases); Young's modulus 18% low and 21% (29 cases); index 1% high and 3% (34 cases); dielectric constant κ 3% low and 37% (76 cases); Tauc gap 13% low and 23% (31 cases, and 1 with no value). Over amorphous materials of all sorts, they were 1% high and 2% for 50 bond lengths, and 1% high and 13% for 53 coordination numbers. No formation energy or thermal conductivity was compared.", "properties": {"density": {"bar": "met", "least_change_taken_as_resolved": "12%"}, "Young's modulus": {"bar": "missed, with an error in a change of 21% (23% among films), against a bar of 11% and 64% for predicting no change", "least_change_taken_as_resolved": "26%"}, "refractive index": {"bar": "missed, with an error in a change of 4.1% among films, against a bar of 3.5% and 19% for predicting no change", "least_change_taken_as_resolved": "7%"}, "dielectric constant κ": {"bar": "missed, with an error in a change of 37% (45% among films), against a bar of 15% and 90% for predicting no change", "least_change_taken_as_resolved": "57%"}, "Tauc gap": {"bar": "missed, with an error in a change of 23%, against a bar of 9% and 39% for predicting no change", "least_change_taken_as_resolved": "26%"}, "mean bond length": {"bar": "missed, with an error in a change of 2.7% among films, against a bar of 2% and 22% for predicting no change", "least_change_taken_as_resolved": "4%"}, "mean coordination number": {"bar": "missed, with an error in a change of 13% (15% among films), against a bar of 10% and 69% for predicting no change", "least_change_taken_as_resolved": "17%"}}}, "atoms_in_the_cell": {"Bi": 6, "O": 65, "Ta": 8, "Ti": 18}, "density_g_per_cm3": 6.324, "youngs_modulus_gpa": 91.948, "mean_coordination": 5.625, "mean_bond_length_angstrom": 2.016, "formation_energy_ev_per_atom": -2.925, "bulk_modulus_gpa": 74.951, "shear_modulus_gpa": 35.486, "failures": [], "structure_from_the_learned_potential": {"cubic_cell_side_angstrom": 10.733, "positions_angstrom": {"Bi": [[0.506, 8.366, 5.543], [7.289, 5.552, 8.296], [9.862, 7.149, 1.271], [0.623, 1.539, 6.833], [8.175, 0.185, 1.707], [5.191, 7.033, 0.07]], "O": [[2.535, 3.883, 7.519], [8.679, 8.98, 2.258], [0.255, 6.03, 3.101], [1.295, 7.332, 0.725], [5.822, 4.94, 10.499], [4.195, 3.339, 1.801], [10.63, 2.193, 3.627], [0.334, 10.598, 5.29], [0.778, 6.306, 8.653], [3.963, 2.835, 10.139], [6.401, 1.978, 9.997], [7.238, 1.726, 7.484], [6.351, 9.975, 2.854], [1.26, 2.655, 10.112], [8.359, 0.62, 3.965], [4.87, 1.173, 3.432], [5.611, 4.923, 3.487], [1.083, 3.689, 1.736], [2.569, 0.408, 3.66], [9.168, 4.294, 4.054], [2.907, 0.398, 9.14], [4.168, 5.676, 5.617], [1.818, 6.042, 6.191], [2.966, 0.09, 6.45], [2.836, 8.368, 9.325], [0.9, 9.111, 3.101], [8.107, 6.902, 3.922], [6.282, 7.383, 8.875], [7.348, 4.31, 6.191], [3.423, 9.268, 1.841], [3.668, 6.562, 1.942], [4.468, 3.146, 5.209], [8.449, 3.446, 9.334], [9.403, 7.96, 10.013], [7.918, 9.438, 7.943], [2.754, 7.484, 4.101], [9.507, 2.198, 6.091], [2.21, 8.413, 6.793], [6.79, 9.499, 5.462], [9.665, 6.051, 6.318], [5.16, 10.216, 8.434], [5.535, 4.402, 7.8], [5.401, 0.907, 5.858], [6.879, 2.448, 4.611], [3.592, 6.099, 8.427], [5.464, 7.611, 3.816], [4.813, 0.533, 0.51], [4.592, 8.363, 6.914], [10.64, 3.82, 8.122], [8.205, 10.615, 10.138], [2.229, 2.326, 5.366], [10.477, 8.903, 7.475], [9.985, 5.203, 0.14], [2.358, 1.227, 1.196], [9.729, 0.8, 8.324], [0.446, 10.148, 10.015], [10.56, 0.347, 1.817], [2.681, 4.951, 10.397], [6.804, 7.323, 1.34], [6.709, 2.909, 1.901], [7.188, 6.919, 6.487], [9.715, 1.966, 0.047], [0.669, 4.111, 5.512], [2.468, 4.599, 3.784], [4.6, 2.262, 7.863]], "Ta": [[9.567, 9.459, 8.965], [3.327, 9.65, 7.948], [0.516, 4.279, 3.52], [10.273, 3.678, 9.965], [5.991, 2.82, 6.519], [6.538, 8.564, 7.099], [0.708, 0.931, 0.265], [8.149, 1.549, 9.118]], "Ti": [[2.601, 3.444, 0.763], [4.283, 6.327, 3.692], [3.41, 6.863, 6.764], [2.319, 7.917, 2.396], [2.717, 4.21, 5.542], [3.824, 4.116, 8.672], [0.778, 0.174, 3.526], [7.039, 8.115, 2.945], [5.657, 3.252, 0.449], [8.972, 2.378, 4.472], [6.545, 0.297, 4.427], [4.63, 1.043, 9.377], [5.541, 3.191, 3.329], [8.287, 5.612, 5.152], [0.386, 5.262, 7.063], [2.035, 6.735, 9.79], [3.628, 1.187, 5.115], [3.877, 0.269, 1.988]]}}, "structure_relaxed_by_dft": {"cubic_cell_side_angstrom": 10.652, "positions_angstrom": {"Bi": [[0.198, 8.113, 5.558], [7.24, 5.615, 8.327], [9.836, 7.119, 1.162], [0.601, 1.391, 6.626], [8.768, 0.563, 1.749], [5.287, 7.111, 0.226]], "O": [[2.277, 3.839, 7.268], [8.692, 9.172, 2.375], [0.034, 5.958, 2.918], [1.398, 7.073, 0.691], [6.009, 5.051, 10.509], [4.326, 3.551, 1.771], [10.035, 2.442, 3.151], [0.298, 10.404, 5.047], [0.721, 6.278, 8.498], [4.018, 2.887, 10.128], [6.235, 1.892, 9.86], [7.105, 1.92, 7.367], [6.033, 9.915, 2.843], [1.499, 2.632, 9.901], [8.15, 0.699, 3.988], [4.828, 1.321, 3.389], [5.911, 4.911, 3.605], [0.887, 3.815, 1.363], [2.925, 10.538, 3.714], [8.906, 4.418, 4.121], [2.689, 0.348, 9.274], [4.091, 5.505, 5.483], [1.674, 5.998, 5.989], [2.789, 0.214, 6.517], [2.852, 8.288, 9.287], [0.947, 8.563, 3.132], [8.286, 7.134, 4.071], [6.181, 7.456, 8.843], [7.067, 4.472, 6.219], [3.407, 8.977, 1.699], [3.88, 6.335, 1.962], [4.272, 3.105, 5.133], [8.452, 3.074, 9.7], [9.032, 7.749, 9.732], [7.641, 9.845, 8.054], [2.986, 7.331, 4.103], [9.401, 2.207, 5.976], [2.038, 8.383, 6.712], [6.742, 9.511, 5.462], [9.535, 5.905, 6.372], [4.992, 10.198, 8.356], [5.385, 4.388, 7.933], [5.251, 0.93, 5.86], [6.716, 2.519, 4.677], [3.415, 6.053, 8.103], [5.668, 7.581, 3.956], [4.764, 0.35, 0.492], [4.468, 8.371, 6.82], [10.444, 3.804, 8.276], [8.227, 10.593, 10.277], [2.025, 2.174, 4.99], [10.13, 8.953, 7.355], [9.645, 5.183, 0.17], [2.534, 1.476, 1.304], [9.696, 0.865, 8.319], [0.347, 9.863, 10.018], [0.376, 0.16, 1.812], [2.744, 4.92, 10.174], [6.98, 7.313, 1.468], [6.756, 2.857, 1.858], [7.209, 7.1, 6.595], [10.161, 1.763, 0.237], [0.534, 4.05, 5.315], [2.263, 4.381, 3.499], [4.344, 2.282, 7.816]], "Ta": [[9.415, 9.38, 9.004], [3.174, 9.546, 7.875], [0.29, 4.204, 3.333], [10.31, 3.586, 10.172], [5.768, 2.945, 6.521], [6.403, 8.71, 7.179], [1.203, 0.821, 0.05], [8.004, 1.388, 8.95]], "Ti": [[2.649, 3.371, 0.859], [4.575, 6.279, 3.732], [3.269, 6.846, 6.436], [2.466, 7.571, 2.345], [2.549, 4.134, 5.286], [3.573, 4.088, 8.539], [1.128, 10.302, 3.415], [7.218, 8.242, 3.004], [5.738, 3.337, 0.384], [8.679, 2.503, 4.458], [6.41, 0.368, 4.433], [4.544, 1.084, 9.376], [5.572, 3.216, 3.232], [8.105, 5.717, 5.183], [0.366, 5.046, 7.058], [2.052, 6.629, 9.595], [3.549, 1.148, 5.033], [4.355, 10.54, 2.136]]}}, "run_times": ["melt and quench on the learned potential PET-MAD-S 1.6, 6 runs (97 atoms): 3,756 to 8,791 s each on 4 vCPUs (AMD EPYC, Intel Xeon).", "r²SCAN+rVV10 relaxation in VASP, 6 runs (97 atoms): 378 to 5,714 s each on 16 vCPUs (AMD EPYC, Intel Xeon).", "r²SCAN response to a field in VASP, 3 runs (97 atoms): 1,430 to 2,365 s each on 16 vCPUs (AMD EPYC, Intel Xeon).", "r²SCAN response to a field in VASP (again, by damped steps, as the Born charges had missed their sum rule), 3 runs (97 atoms): 1,500 to 3,687 s each on 16 vCPUs (AMD EPYC, Intel Xeon).", "r²SCAN+rVV10 force constants in VASP, 3 runs (97 atoms): 612 to 1,066 s each on 16 vCPUs (AMD EPYC).", "r²SCAN+rVV10 elastic constants in VASP, 5 runs (97 atoms): 1,008 to 3,013 s each on 16 vCPUs (AMD EPYC, Intel Xeon).", "HSE06 levels in VASP, 3 runs (97 atoms): 205 to 212 s each on 16 vCPUs (AMD EPYC, Intel Xeon).", "r²SCAN optical spectrum in VASP, 3 runs (97 atoms): 513 to 671 s each on 16 vCPUs (AMD EPYC, Intel Xeon)."]}